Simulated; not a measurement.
{"formula": "CoGeTeO6", "space_group": "P-31c", "property": "electronic permittivity and Born charges", "method": {"name": "HSE06 perturbation theory, with the ions held, on the structure from r²SCAN+U (U = 2.3 eV on Co), in its magnetic order", "program": "dft", "known_error": "In our tests of HSE06 on 15 magnetic insulators, beside four in which it gave no value or didn't finish, the electronic permittivity was typically 6% from the measured one, and no crystal's mean error was much over 10%, except in two compounds of Eu, whose values were 20 and 51% too high."}, "notes": ["The indices and the reflectance, at normal incidence, hold well below the gap and above the vibrations, and the polarisability is by Clausius and Mossotti's relation. A single permittivity is a mean over directions, and the single index and the reflectance follow from the mean electronic permittivity. The principal indices are listed lowest first, and the birefringence is their spread.", "Tensors have x along a and y in the plane of a and b, and a Born tensor is that of the atom at its site's listed position, with a row for each direction of the field.", "The structure's stability wasn't tested in HSE06.", "The values leave out spin–orbit coupling.", "The remaining notes are on the crystal's structure and ground state.", "In our tests on oxides, the gap in r²SCAN with a U missed measured ones by 0.5 eV on average, and was about as often too wide as too narrow.", "r²SCAN+U can choose the wrong magnetic order, or give one to a crystal that really has none."], "structure": {"cell": {"a": 4.988, "c": 9.003}, "sites": [["Co", "2b", 0, 0, 0], ["Ge", "2c", "1/3", "2/3", 0.25], ["Te", "2d", "2/3", "1/3", 0.25], ["O", "12i", 0.0049, 0.3599, 0.1346]], "relaxed_in": "r²SCAN+U (U = 2.3 eV on Co)", "starting_structure": "a calculated one from the Alexandria database"}, "values": {"electronic_permittivity": 3.81, "refractive_index": 1.95, "principal_refractive_indices": [1.854, 1.998, 1.998], "birefringence": 0.144, "reflectance_below_the_gap": 0.104, "electronic_polarisability_Å3_per_formula_unit": 11.2, "electronic_permittivity_tensor": [[3.99, 0, 0], [0, 3.99, 0], [0, 0, 3.44]], "born_charges_e": [{"site": "Co", "mean": 2.54, "tensor": [[2.38, -0.15, 0], [0.15, 2.38, 0], [0, 0, 2.85]]}, {"site": "Ge", "mean": 3.91, "tensor": [[4.48, 0, 0], [0, 4.48, 0], [0, 0, 2.75]]}, {"site": "Te", "mean": 4.96, "tensor": [[5.47, 0, 0], [0, 5.47, 0], [0, 0, 3.96]]}, {"site": "O", "mean": -1.9, "tensor": [[-2.21, -0.24, 0.22], [-0.18, -1.9, -0.4], [0.31, -0.45, -1.59]]}]}, "ground_state": {"method": "r²SCAN+U", "program": "dft", "energy_above_hull_meV_per_atom": 16, "magnetic_order": "antiferromagnetic"}, "run_times": {"this_property": ["HSE06 single point (18 atoms, 32 k-points, spin-polarised): 74 s on 16 vCPUs (Intel Xeon).", "HSE06 DFPT permittivity and Born charges with their ground state (18 atoms, 32 k-points, further k-points of its own for the field's response, spin-polarised): 3.1 min on 32 vCPUs (Intel Xeon).", "Together these used 2.0 vCPU-hours."]}}